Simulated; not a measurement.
{"formula": "FeNi2Rh3", "space_group": "Cmmm", "property": "Bader charges", "method": {"name": "r²SCAN, with Bader's analysis of the density", "program": "our DFT code", "known_error": "In our tests on over 100 crystals, our DFT code's and VASP's mean charges of an element differed by 0.01 e in the median, and by about 0.3 e at most, in perchlorates, where our DFT code's match a calculation with all the electrons."}, "notes": ["Sites are numbered by element in the order of the structure's list, and are given only where an element's atoms differ by 0.05 e or more.", "A Bader charge is not an oxidation state: in a salt it's usually smaller, and in an alloy it also counts how the atoms share the space.", "Our own script averages the atoms' charges, and gives any maximum of the density on a bond between two like atoms of a non-metal or metalloid to those atoms.", "Electrons between the atoms, as in an electride, count as an atom's unless the density has a maximum there.", "The remaining notes are on the crystal's structure and ground state.", "r²SCAN puts the magnetic metals Cr, Fe and Co too low in energy beside many of their compounds, so one that has been made can seem unstable, most of all where that element is among its competing phases.", "r²SCAN can give a metal moments that are too large, or that the real one lacks, and can choose the wrong order."], "caution": "The crystal's structure or ground state is in some doubt; see the notes after the results.", "values": {"mean_charges_e": {"Fe": 0.67, "Ni": 0.16, "Rh": -0.33}, "charges_of_unlike_sites_e": {"Ni1": 0.07, "Ni2": 0.18, "Ni3": 0.2}, "mean_basin_volumes_Å3": {"Fe": 10.1, "Ni": 10.6, "Rh": 15.0}}, "structure": {"cell": {"a": 3.763, "b": 11.298, "c": 7.176}, "sites": [["Fe", "4i", 0, 0.3408, 0], ["Ni", "2a", 0, 0, 0], ["Ni", "2d", 0, 0, 0.5], ["Ni", "4j", 0, 0.3318, 0.5], ["Rh", "4l", 0, 0.5, 0.254], ["Rh", "8n", 0, 0.1665, 0.251]], "relaxed_in": "r²SCAN", "starting_structure": "a calculated one from the Alexandria database"}, "ground_state": {"method": "r²SCAN", "program": "our DFT code", "energy_above_hull_meV_per_atom": 60, "magnetic_order": "ferromagnetic"}, "notes_on_the_results": {"notes": ["The remaining notes are on the crystal's structure and ground state.", "The ground state leaves out spin–orbit coupling, which is strong on Rh, and can change or remove the moments, and with them the order and any gap."]}, "run_times": {"this_property": ["Our DFT code, r²SCAN single point with Bader charges (12 atoms, 600 k-points, spin-polarised): 2.1 min on 16 vCPUs (Intel Xeon)."]}}